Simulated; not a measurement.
{"what": "Modifying a surface, as before an etch: OH replaced by Br, on hydroxylated bixbyite Y₂O₃(111), with 3.1 bridging OH per nm²", "coverage": "4 exchanges in the cell, which is 2.1 per nm², or 4 for each (1×1) cell of the unreconstructed face", "series": "The coverage changes, through 1, 2, 4 and 6 in the cell.", "method": "Plane-wave PAW DFT in our DFT code, with a smooth cutoff centred on 570 eV, a Γ-centred 2×2 mesh, a dipole correction, and Gaussian smearing of 0.02 eV, extrapolated to zero. Slabs and gases were relaxed in r²SCAN+rVV10. RPBE, rev-vdW-DF2 and HSE06 are single points on the r²SCAN+rVV10 structures and lattice, and of those only rev-vdW-DF2 has dispersion. The cell keeps the untreated lattice, so a modified layer can be strained. Energies have no zero-point, thermal or spin–orbit terms, and none is a barrier. Each slab's energy had a search for lower electronic states, spin-polarised ones included (a lighter one in HSE06). Each gas is the lowest of a few shapes, in each functional's own lowest spin, which needn't be the measured ground state.", "starting_surface": "Y₄₈H₁₂O₇₈, over 194.0 Å². The slab was cut from the bulk crystal, with 3 trilayers, of which the lowest is held. Water was split on it, at places that were sought with the learned potential PET-MAD and ranked in r²SCAN+rVV10. Its back has the same ending, which is held too.", "search": "Basin hopping with short anneals, on the learned potentials PET-MAD-XS and PET-MAD-S (1.6), which have no spin, tried 6,887 structures, with the added atoms on the surface, in its bonds and beneath it. The lowest structures with other added elements were also tried here, first on a learned potential. The surface's own atoms could move, but none was added or lost beyond the exchange, which fixes only the net composition. A structure didn't count if a molecule had come off (but for a hydride that hydrogen bonds hold), if two like added atoms had bonded, if one lay among the held atoms, or if it stood over 6 Å above the starting top. DFT calculated 16 of them and relaxed 12, with PET-MAD-S choosing the optimiser's steps. The lowest in this cell needn't be the real surface's form, nor one that it can reach.", "known_errors": "This surface's values haven't been checked against measurements. On elemental metals, r²SCAN+rVV10 overbound 14 measured adatoms by a mean 12% of their bonds (0.41 eV), and RPBE erred by 5%. Against nine measured enthalpies of reactions among main-group gases, the bare electronic energies were off by a mean 2% (0.16 eV) in r²SCAN+rVV10, 8% in RPBE, 5% in rev-vdW-DF2 and 2% in HSE06. Against four of tungsten's fluorides, which also lack spin–orbit coupling, r²SCAN+rVV10 overbound by a mean 7% (0.9 eV). Removal energies haven't been checked against measurements, and aren't etch rates. They can jump by several eV between coverages, with how well the hole heals. Of about 1,600 whose remaining atoms another calculation also reached, a fifth were over 10% lower with the rest in its lowest known form. RPBE's removal energies can be far below the others'. In one test each on Si, TiN and HfO₂, relaxing the slabs in RPBE at its own volume raised them by 1, 5 and 19% (up to 0.65 eV), which closed under a fifth of that difference. A second search, twice as hard and from another seed, ended over 0.05 eV a cell above or below the first in 3 of 78 plain overlayers, and in 33 of 76 rebuilt layers. Those 33 differed by a median 3% of the mean reaction energy (0.04 eV), and four by over 10%. On the same structures and one k-point, VASP differed from our DFT code by a mean 0.7% in both 173 reaction energies (0.01 eV) and 100 removal energies (0.03 eV).", "lowest_structure_in_r²SCAN+rVV10": "The added atoms lie on the surface, and break none of its back bonds.", "reaction_energies_eV (negative is downhill)": [{"reaction": "OH(surface) + HBr(g) → Br(surface) + H₂O(g)", "mean_from_the_starting_surface": {"r²SCAN+rVV10": -1.02, "RPBE": -0.8, "rev-vdW-DF2": -0.9, "HSE06": -1.01}, "methods_on_its_sign": "they agree", "mean_from_2_to_4_in_the_cell": {"r²SCAN+rVV10": -0.83, "RPBE": -0.62, "rev-vdW-DF2": -0.71, "HSE06": -0.8}}, {"reaction": "OH(surface) + 1/2 Br₂(g) → Br(surface) + 1/2 O₂(g) + 1/2 H₂(g)", "mean_from_the_starting_surface": {"r²SCAN+rVV10": 0.94, "RPBE": 1.08, "rev-vdW-DF2": 1.09, "HSE06": 1.07}, "methods_on_its_sign": "they agree"}], "taking_off_an_atom": {"about": "The energy to take one atom of the surface into the gas, alone or with ligands from within 5 Å. PET-MAD-S ranked up to 12 unlike atoms that have enough within that reach, mostly with only their own and the nearest others, and DFT relaxed what the easiest of those left behind. That had no further search, so each value is an upper bound on its reaction's energy in this cell. A lone atom was taken from a modified site. Bonds and moves are net changes, since a like atom can drop into the hole. Only these products were tried.", "from_this_surface": [{"leaves_as": "YBr₃(g)", "its_unpaired_electrons_in_r²SCAN+rVV10": 0, "energy_eV": {"r²SCAN+rVV10": 12.19, "RPBE": 9.07, "rev-vdW-DF2": 11.27, "HSE06": 10.8}, "methods_on_the_sign": "they agree", "bonds_cut": {"Y–O": 5, "Y–Br": 8}, "its_ligands": "It had 1 of its 3 ligands, and took 2 from other atoms.", "atoms_tried": 1, "largest_move_of_the_rest_Å": 0.56}]}, "the_modified_layer": {"about": "All in r²SCAN+rVV10, as means over each group. For the surface's own atoms, two numbers are the values before and after the modification. Bonds are judged by distance. A back bond joins two of the starting surface's atoms, other than H and terminal groups, and counts as broken once it's 25% longer or another atom has gone into it. ICOHP (more negative for a stronger covalent bond, and not a bond energy) and the bond order ICOBI come from our DFT code's own, still provisional projection, and compare only between bonds of the same elements. Bader's charges are left out where their basins are in doubt. Löwdin's depend on the projection, and show only trends. An H on an anion can lie near enough to Y to count as bonded to it, here and in the removals, which is only a contact.", "added_atoms": [{"atoms": "4 Br, bonded to 3 Y", "height_over_those_Å": 2.05, "Bader_charge_e": -0.78, "Löwdin_charge_e": -0.37, "Br–Y": {"length_Å": 3.04, "range_Å": [2.91, 3.18], "ICOHP_eV": -2.0, "ICOBI": 0.32}}], "lowest_and_highest_added_atom_over_the_starting_top_Å": [-0.29, -0.22], "mean_distance_to_the_nearest_like_added_atom_Å": {"Br": 5.13}, "the_surface's_atoms": [{"atoms": "10 Y, bonded to 1 Br of the added atoms", "rise_Å": -0.02, "Bader_charge_e": [2.23, 2.2], "change_of_Löwdin_charge_e": -0.06, "back_bonds_an_atom": {"before": 6.0, "kept": 5.0, "lost_in_the_exchange": 1.0}, "kept_back_bonds": {"to": "O", "length_Å": [2.276, 2.263], "ICOHP_eV": [-3.67, -3.74], "ICOBI": [0.495, 0.501]}}, {"atoms": "1 Y, bonded to 2 Br of the added atoms", "rise_Å": -0.03, "Bader_charge_e": [2.24, 2.17], "change_of_Löwdin_charge_e": -0.14, "back_bonds_an_atom": {"before": 6.0, "kept": 4.0, "lost_in_the_exchange": 2.0}, "kept_back_bonds": {"to": "O", "length_Å": [2.239, 2.214], "ICOHP_eV": [-3.99, -4.17], "ICOBI": [0.531, 0.568]}}], "broken_back_bonds_in_the_cell": 0}, "levels_eV": {"about": "The edges are the highest filled and lowest empty levels on the mesh, from the vacuum over the top face. The whole slab's are often states of its untreated back, so the upper half's take only levels with a third or more of their weight above about the starting slab's middle, and can jump by 1 eV or more as a level crosses that share. They are a thin slab's, which may be surface states, and aren't the bulk's ionisation energy or electron affinity.", "edges": {"r²SCAN+rVV10": {"before": {"whole_slab": [-5.11, -1.26], "upper_half": [-5.11, -1.26]}, "after": {"whole_slab": [-6.53, -2.61], "upper_half": [-6.53, -2.03]}}, "HSE06": {"before": {"whole_slab": [-5.78, -1.14], "upper_half": [-5.78, -1.14]}, "after": {"whole_slab": [-7.22, -2.52], "upper_half": [-7.22, -1.8]}}}, "rise_of_the_vacuum_level_over_the_held_atoms'_potential": {"r²SCAN+rVV10": 1.42, "RPBE": 1.38, "rev-vdW-DF2": 1.36, "HSE06": 1.45}}, "other_structures": {"others_that_r²SCAN+rVV10_relaxed_to_within_0.01_to_0.2_eV_a_cell": 2, "some_with_other_sites_or_bonds (which needn't be the next lowest)": [{"r²SCAN+rVV10_energy_above_this_one_eV_a_cell": 1.12, "added_atoms": "4 Br bonded to 3 Y. Broken bonds of the surface's own: 2. New ones: 2."}]}, "structure": {"about": "Relaxed in r²SCAN+rVV10, in Cartesian Å, and without its 89 deepest atoms.", "cell": [[14.966, 0.0, 0.0], [-7.483, 12.961, 0.0], [0.0, 0.0, 30.0]], "added": ["Br 1.75 5.29 12.43", "Br -3.78 8.81 12.43", "Br 1.94 11.85 12.41", "Br 5.84 11.89 12.36"], "others": ["H -0.21 2.01 12.45", "H -5.62 12.10 12.45", "O -0.02 2.03 11.51", "O -5.68 12.01 11.49", "O 3.82 1.94 11.03", "O 11.35 2.36 11.01", "O 7.26 8.65 11.00", "O 9.40 5.24 10.89", "O 5.73 5.51 10.88", "O 7.31 2.21 10.88", "O -2.07 5.18 10.82", "O -1.96 12.15 10.82", "O 4.02 8.56 10.81", "Y 5.44 3.34 10.55", "Y 9.34 3.05 10.55", "Y 7.66 6.56 10.54", "Y 1.95 3.02 10.54", "Y 9.11 9.77 10.54", "Y 11.33 0.21 10.54", "Y -3.74 6.49 10.40", "Y 3.73 6.46 10.40", "Y 0.00 12.96 10.40", "Y 0.05 0.03 10.26", "Y -1.73 3.16 10.21", "Y -3.87 12.88 10.20", "Y 5.61 9.82 10.19", "Y 2.17 9.61 10.16", "Y -0.25 6.27 10.15", "Y -1.93 10.03 10.15", "O 1.65 7.43 9.85", "O -1.88 7.81 9.85", "O 0.22 10.67 9.84", "O 9.53 7.85 9.62", "O 3.41 4.32 9.62", "O 9.51 0.80 9.62", "O 3.78 11.15 9.57", "O 0.31 4.15 9.54", "O -4.05 10.62 9.53", "O 13.19 0.84 9.36", "O 7.58 11.00 9.35", "O 1.65 1.11 9.31"]}, "run_times": ["r²SCAN+rVV10 relaxation of the starting surface in our DFT code, with other functionals' single points (138 atoms): 993 s on 16 vCPUs (AMD EPYC).", "r²SCAN+rVV10 relaxations of a gas in our DFT code, with other functionals' single points, 6 runs (2 to 4 atoms): 29 to 800 s each on 8 vCPUs (AMD EPYC).", "relaxations with the treatment undone, on the learned potential PET-MAD-S (1.6): 118 s on 16 vCPUs (Intel Xeon).", "HSE06 single points in our DFT code, from r²SCAN+rVV10's states, 2 runs (134 to 138 atoms): 3,367 to 5,564 s each on 32 vCPUs (AMD EPYC, Intel Xeon).", "basin hopping on the learned potentials PET-MAD-XS and PET-MAD-S (1.6), 2 runs (134 atoms): 1,459 to 1,632 s each on 16 vCPUs (AMD EPYC).", "r²SCAN+rVV10 relaxations of a coverage's candidates in our DFT code, with other functionals' single points (134 atoms): 5,170 s on 16 vCPUs (Intel Xeon 6975P-C).", "relaxations with a learned potential, and not DFT (134 atoms): 2 s on one shared H100.", "r²SCAN+rVV10 relaxations of the surfaces that products leave behind, in our DFT code, with other functionals' single points (130 atoms): 1,459 s on 16 vCPUs (Intel Xeon)."]}